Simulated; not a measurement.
{"formula": "Ag2ZnF8", "space_group": "P2_1/c", "property": "relaxed structure and formation energy", "method": {"name": "r²SCAN", "program": "dft", "known_error": "On oxides and halides in our tests, it missed measured formation enthalpies by 0.07 eV per atom and volumes by 1% on average. Its competing phases and elements may have used any of our builds. Put on one zero, their energies agreed within 0.13 meV per atom in nine of ten, but about one magnetic run in fifty ended in another state."}, "notes": ["A learned potential took the relaxation's first steps, and DFT finished it. No distortion of lower symmetry was looked for, except any that an order of spins or orbitals brings, so the crystal may be unstable against one.", "The hull is built from a list of measured and predicted phases of these elements, in the same method. Most of those were relaxed by a learned potential and then loosely by DFT, which in a few left the potential's cell as it was.", "In our tests the cohesive energies of 22 transition metals missed by 0.4 eV per atom on average, and a compound carries its elements' errors in proportion.", "A label such as F1 counts that element's sites, in the structure's order.", "The formation energy is relative to fcc Ag, hcp Zn and F₂ molecules.", "Our list of phases has no other structure of this formula, so none was compared.", "In our tests on oxides and fluorides of Cu or Ag that is beyond divalent, the gap in r²SCAN was typically 45 to 65% narrower than HSE06's, which may itself be too wide."], "values": {"formation_energy_eV_per_atom": -1.566, "energy_above_hull_meV_per_atom": 0, "cohesive_energy_eV_per_atom": 2.86, "band_gap_eV": 1.35, "gap_is_direct": false, "least_direct_gap_eV": 1.41, "density_g_per_cm3": 4.88, "volume_Å3_per_atom": 13.41, "magnetic_order": "none", "dimensions_of_bonding": 3, "is_polar": false, "nearest_neighbours_Å": {"Ag–F": 1.91, "Zn–F": 1.98}, "neighbours": {"Ag": "6 F (4 at 1.91 to 1.95 and 2 at 2.63 to 2.73 Å) [AgF₄ square; 1 more F at 3.13 Å]", "Zn": "6 F (2 at 1.98, 2 at 2.02 and 2 at 2.03 Å) [ZnF₆ octahedron, angles 81 to 99°]", "F1": "1 Ag at 1.94 Å and 1 Zn at 2.03 Å (Ag–F–Zn 135°)", "F2": "1 Ag at 1.95 Å and 1 Zn at 1.98 Å (Ag–F–Zn 124°)", "F3": "1 Ag at 1.94 Å and 1 Zn at 2.02 Å (Ag–F–Zn 139°)", "F4": "3 Ag (1 at 1.91, 1 at 2.63 and 1 at 2.73 Å)"}, "shortest_distances_of_other_pairs_Å": {"Ag–Zn": 3.47, "Ag–Ag": 3.67}, "lowest_mixture_of_other_formulas": [{"formula": "AgF3", "space_group": "R-3c", "share_of_atoms": 0.727, "formation_energy_eV_per_atom": -1.162, "structure_is_from": "our own calculations"}, {"formula": "ZnF2", "space_group": "P4_2/mnm", "share_of_atoms": 0.273, "formation_energy_eV_per_atom": -2.591, "structure_is_from": "the Materials Project"}], "energy_above_that_mixture_meV_per_atom": -14}, "structure": {"cell": {"a": 5.497, "b": 5.165, "c": 10.981, "beta": 108.86}, "sites": [["Ag", "4e", 0.359, 0.2246, 0.3254], ["Zn", "2a", 0, 0, 0], ["F", "4e", 0.0577, 0.1423, 0.1795], ["F", "4e", 0.1582, 0.1997, 0.4419], ["F", "4e", 0.3353, 0.6925, 0.5319], ["F", "4e", 0.4421, 0.7347, 0.2881]], "relaxed_in": "r²SCAN", "before_relaxation": {"source": "a guess, made by putting other elements into another crystal's structure, and relaxing or resizing it with learned potentials", "space_group": "P2_1/c", "cell": {"a": 5.47, "b": 5.347, "c": 10.828, "beta": 109.09}, "sites": [["Ag", "4e", 0.364, 0.232, 0.3248], ["Zn", "2a", 0, 0, 0], ["F", "4e", 0.0598, 0.1593, 0.1761], ["F", "4e", 0.1557, 0.2115, 0.4389], ["F", "4e", 0.3303, 0.6955, 0.5274], ["F", "4e", 0.4326, 0.7447, 0.2882]]}}, "notes_on_the_results": {"notes": ["Through its 6 F, Ag shares edges with 2 Ag, and corners with 2 Ag (Ag–F–Ag 149°) and 3 Zn. Through its 6 F, Zn shares corners with 6 Ag.", "No moments survive from a start with parallel spins.", "The band gap is indirect, from the zone-boundary point k = (0, 0.5, 0.5) to the zone-boundary point k = (0.5, 0, 0). The least direct gap lies at the zone-boundary point k = (0.5, 0.5, 0). Here k is in the reciprocal axes of the conventional cell."]}, "run_times": {"relaxation_and_ground_state": ["The learned potential PET-MAD, first guess at the structure, which DFT may not use (22 atoms): 17 s on 4 vCPUs (Intel Xeon).", "r²SCAN single point (22 atoms, 36 k-points, spin-polarised): 24 s on 4 vCPUs (AMD EPYC).", "r²SCAN single point (22 atoms, 140 k-points): 12 s on 16 vCPUs (AMD EPYC).", "r²SCAN relaxation (22 atoms, 36 k-points, 5 steps): 11 s on 16 vCPUs (AMD EPYC).", "r²SCAN single point with band energies, 2 runs (22 atoms, 36 k-points): 12 s (bands at 51 k-points) and 15 s (bands at 95 k-points) on 16 vCPUs (AMD EPYC).", "r²SCAN single point with band energies (22 atoms, 36 k-points, bands at 9 k-points): 15 s on 4 vCPUs (AMD EPYC).", "Together these used 17 vCPU-minutes."]}}